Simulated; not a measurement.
{"material": "Al0.75Sc0.25N with Y on 8.33% of the cation sites, as a (0001) film at 0% biaxial strain", "series": ["Wurtzites with 4 Y on cation sites, in a cell of 48 formula units, as a film at 0% strain: the host changes", "Al0.75Sc0.25N with 4 X on cation sites, in a cell of 48 formula units, as a film at 0% strain: the element X changes", "Al0.75Sc0.25N with n Y on cation sites, in a cell of 48 formula units, as a film at 0% strain: the number n changes", "Al0.75Sc0.25N with 4 Y on cation sites, in a cell of 48 formula units, as a film: the strain changes"], "method": "Plane-wave PAW DFT in our DFT code, with static nuclei, in a neutral periodic cell of 48 formula units, Al32Sc12Y4N48. Structures were searched with the learned potential PET-MAD, which also proposed the steps, and relaxed on r²SCAN+rVV10's forces at the k-point (¼, ¼, ¼). Values in r²SCAN, PBEsol and LDA are each relaxed again in that functional, on its own lattice, and HSE06's are single points on the r²SCAN+rVV10 structures. Energies, gaps and charges are taken on four k-points that include Γ, after a search for lower electronic states, which also tries spin in the main method, and in the others if the gap is narrow. A gap is between the last filled and the first empty level there, a defect's included. The smooth cutoff is centred at 570 eV, or 510 eV in HSE06. The film is a bulk cell with no surfaces, whose plane is held at this strain from the same composition's stress-free wurtzite phase (positive is tensile). Its height is free. The cations are in one fixed quasi-random arrangement. Coordinations are Hoppe's effective ones, with their weighted bond lengths. The dopants' and vacancies' sites aren't searched again in the reversed state, so it can differ in energy. Uniform reversal is a climbing elastic band on which the columns of atoms along c are held in step. The atoms are otherwise free. A barrier is its top over the starting state. That top wasn't tested for a second unstable direction, so a lower way may lie beside it. The polarisation is half the charge that a reversal moves along c, by Berry phases. Those phases, and the images' and the reversed state's energies, are at (¼, ¼, ¼). The steepest slope is the field along c at which the band's own path would run downhill throughout. Nothing is relaxed in a field, so it only estimates the intrinsic coercive field. Real films switch by nuclei and moving walls, at lower fields. The free path holds no atoms, and its barrier depends on the cell's size. It was searched with PET-MAD, on which its way between the saddles rests. The other methods have only the saddle that is highest in the main one.", "known_errors": ["The checks against measurements give mean differences, for r²SCAN+rVV10 unless another method is named. Our marks were set beforehand. A value's is in brackets, and changes between compositions or stresses have to be within 50% of their size, with 80% going the right way.", "The polarisation, against the remanent one of AlScN, AlBN, AlYN, AlGdN, GaScN and ZnMgO films: 7% off on 15 values (mark 10%); the changes are 37% off; 6 of 6 go the right way. This met our marks.", "The steepest slope of a uniform reversal's energy against its polarisation, in stress-free cells, against alloy films' coercive fields: 4.0 times as large on 9 values (mark 50%). This missed our marks. In clamped AlScN it's 6 times. Films switch by nuclei and moving walls.", "That slope's relative changes, against those of coercive fields: the changes are 39% off; 12 of 14 go the right way. This met our marks.", "Barriers have no measured values. Other dopants weren't checked, nor the effects of vacancies.", "VASP's r²SCAN+rVV10 differs by 1% on 6 barriers (of 228 meV per formula unit on average).", "In undoped crystals, on 24 barriers (of 409 meV per formula unit on average), the differences from the RPA are 3% for r²SCAN+rVV10, 4% for r²SCAN, 8% for PBEsol, 4% for LDA and 2% for HSE06.", "The free path is searched twice, the second time harder, and the lower sound one is kept. ", "Our DFT code warns that the Berry phases' mesh is coarse, but 2×2×4 k-points changed 7 polarisations by 0.2% at most.", "Another quasi-random arrangement of the dopants changed 12 uniform barriers by 4% on average, and 19 meV per formula unit at most."], "starting_state": {"r²SCAN+rVV10": {"a_A": 3.284, "c_A": 5.032, "c_over_a": 1.532, "mean_u": 0.3953, "least_and_most_buckling_of_a_column_A": [0.28, 0.65], "volume_per_cation_site_A3": 23.5, "by_element": {"Al": {"coordination": 4.0, "bond_A": 1.91, "bader_charge_e": 2.49}, "Y": {"coordination": 4.1, "bond_A": 2.205, "bader_charge_e": 1.96}, "Sc": {"coordination": 4.0, "bond_A": 2.086, "bader_charge_e": 1.88}, "N": {"coordination": 3.7, "bond_A": 1.951, "bader_charge_e": -2.29}}, "mean_stress_in_the_plane_GPa": 0.0}, "gap_eV": {"r²SCAN+rVV10": 3.63, "HSE06": 4.5}}, "uniform_reversal": {"by the layered hexagonal structure": {"motion": "Each buckled layer flattens, and buckles the other way.", "barrier_meV_per_formula_unit": {"r²SCAN+rVV10": 275.1, "r²SCAN": 283.7, "PBEsol": 230.3, "LDA": 228.8, "HSE06": 270.7}, "polarisation_uC_per_cm2": {"r²SCAN+rVV10": 108.8, "r²SCAN": 109.3, "PBEsol": 107.0, "LDA": 107.7}, "steepest_slope_as_a_field_there_and_back_MV_per_cm": {"r²SCAN+rVV10": [25.5, 24.0], "r²SCAN": [25.8, 24.4], "PBEsol": [22.0, 20.8], "LDA": [22.7, 21.3]}, "reversed_state's_energy_meV_per_formula_unit": {"r²SCAN+rVV10": 14.6, "r²SCAN": 14.1, "PBEsol": 12.7, "LDA": 13.7}, "r²SCAN+rVV10": {"anions'_mean_travel_against_the_cations_A": 1.061, "effective_charge_of_an_anion_over_that_travel_e": -3.01, "images": {"charge_switched_uC_per_cm2": [0.0, 6.7, 16.5, 31.7, 53.2, 79.9, 109.0, 137.7, 163.7, 184.9, 200.3, 210.8, 217.6], "energy_meV_per_formula_unit": [0.0, 11.7, 45.8, 102.3, 176.7, 246.2, 274.7, 247.6, 182.8, 113.4, 59.1, 25.4, 14.6], "largest_force_left_eV_per_A": 0.06}}, "top": {"r²SCAN+rVV10": {"a_A": 3.284, "c_A": 4.567, "c_over_a": 1.391, "mean_u": 0.5009, "least_and_most_buckling_of_a_column_A": [-0.03, 0.01], "volume_per_cation_site_A3": 21.32, "by_element": {"Al": {"coordination": 3.5, "bond_A": 1.86, "bader_charge_e": 2.51}, "Y": {"coordination": 4.5, "bond_A": 2.161, "bader_charge_e": 1.92}, "Sc": {"coordination": 4.2, "bond_A": 2.046, "bader_charge_e": 1.85}, "N": {"coordination": 3.4, "bond_A": 1.908, "bader_charge_e": -2.3}}, "mean_stress_in_the_plane_GPa": -24.3}, "gap_eV": {"r²SCAN+rVV10": 1.83, "HSE06": 2.56}}}}, "lowest_free_path_found": {"search": "PET-MAD relaxed 10 paths, towards 1 reversed state. The one that was kept, by its r²SCAN+rVV10 top, began as the route by the layered hexagonal structure, taken by single columns. It has 22 high summits in PET-MAD, of which r²SCAN+rVV10 refined 1.", "barrier_meV_per_formula_unit": {"r²SCAN+rVV10": 65.4, "r²SCAN": 62.4, "PBEsol": 62.0, "LDA": 64.8, "HSE06": 61.6}, "r²SCAN+rVV10": {"barrier_eV_per_cell": 3.14, "barrier_over_the_lowest_uniform_one": 0.24, "columns_at_the_top": {"under a fifth of the way": 10, "on their way": 1, "over four fifths of the way": 13}}, "top": {"r²SCAN+rVV10": {"a_A": 3.284, "c_A": 5.1, "c_over_a": 1.553, "mean_u": 0.5142, "least_and_most_buckling_of_a_column_A": [-0.68, 0.69], "volume_per_cation_site_A3": 23.81, "by_element": {"Al": {"coordination": 3.9, "bond_A": 1.905, "bader_charge_e": 2.49}, "Y": {"coordination": 4.1, "bond_A": 2.215, "bader_charge_e": 1.98}, "Sc": {"coordination": 4.0, "bond_A": 2.083, "bader_charge_e": 1.88}, "N": {"coordination": 3.6, "bond_A": 1.946, "bader_charge_e": -2.29}}, "mean_stress_in_the_plane_GPa": -0.5}, "gap_eV": {"r²SCAN+rVV10": 3.49, "HSE06": 4.28}}}, "changes": {"from": "Al0.75Sc0.25N with Y on 8.33% of the cation sites, stress-free", "the barrier to uniform reversal by the layered hexagonal structure, in meV per formula unit": {"r²SCAN+rVV10": 150.6, "r²SCAN": 149.9, "PBEsol": 141.8, "LDA": 144.7, "HSE06": 149.9, "methods_agree_on_the_sign": "yes"}, "the barrier on the lowest free path found, in meV per formula unit": {"r²SCAN+rVV10": 1.1, "r²SCAN": 0.5, "PBEsol": 2.2, "LDA": 2.8, "HSE06": 1.6, "methods_agree_on_the_sign": "too close to tell"}, "the polarisation that reverses by the layered hexagonal structure, in μC/cm²": {"r²SCAN+rVV10": 0.1, "r²SCAN": 0.1, "PBEsol": 0.0, "LDA": 0.0, "methods_agree_on_the_sign": "too close to tell"}}, "r²SCAN+rVV10_structure_at_the_top_by_the_layered_hexagonal_structure": {"cell_A": [[9.851, 0.0, 0.0], [0.0, 11.375, 0.0], [0.0, 0.0, 9.134]], "fractional_positions": {"Al": "0.9994 0.0032 0.9782; 0.1610 0.2488 0.9875; 0.0053 0.1599 0.2356; 0.1709 0.4066 0.2275; 0.9974 0.9978 0.4690; 0.1644 0.2458 0.4636; 0.9988 0.1493 0.7124; 0.0009 0.4944 0.9839; 0.1648 0.9240 0.2280; 0.9964 0.4976 0.4664; 0.1605 0.7523 0.4778; 0.9885 0.6751 0.7165; 0.1594 0.9175 0.7182; 0.3365 0.1720 0.2253; 0.5009 0.4109 0.2292; 0.5091 0.2479 0.4730; 0.3310 0.4992 0.9768; 0.4967 0.7564 0.9689; 0.4979 0.9271 0.2259; 0.5007 0.7575 0.4781; 0.5017 0.9205 0.7212; 0.8468 0.2369 0.9811; 0.6676 0.1619 0.2305; 0.6679 0.9999 0.4719; 0.8358 0.2373 0.4667; 0.6734 0.1540 0.7185; 0.8329 0.7596 0.9676; 0.8329 0.9300 0.2351; 0.6701 0.5041 0.4683; 0.8303 0.7580 0.4796; 0.6692 0.6823 0.7130; 0.8339 0.9209 0.7117", "Y": "0.1596 0.4113 0.7263; 0.9933 0.6694 0.2281; 0.8304 0.4040 0.7199; 0.6744 0.5137 0.9772", "Sc": "0.1567 0.7497 0.9647; 0.3245 0.0026 0.9760; 0.5084 0.2494 0.9765; 0.3313 0.9998 0.4708; 0.3352 0.1648 0.7220; 0.5074 0.4178 0.7164; 0.3352 0.6685 0.2227; 0.3339 0.4977 0.4673; 0.3348 0.6770 0.7193; 0.6727 0.9926 0.9752; 0.8337 0.4008 0.2291; 0.6600 0.6808 0.2343", "N": "0.0009 0.9996 0.2311; 0.1682 0.2442 0.2274; 0.0050 0.1603 0.4641; 0.1539 0.4077 0.4677; 0.9983 0.9929 0.7164; 0.1517 0.2273 0.7238; 0.0062 0.1617 0.9846; 0.1668 0.4162 0.9856; 0.0111 0.4830 0.2312; 0.1729 0.7671 0.2210; 0.9957 0.6666 0.4782; 0.1532 0.9120 0.4718; 0.9923 0.5202 0.7194; 0.1488 0.7573 0.7241; 0.9756 0.6558 0.9675; 0.1519 0.9208 0.9742; 0.3308 0.0081 0.2272; 0.5053 0.2472 0.2267; 0.3372 0.1811 0.4725; 0.5159 0.4101 0.4724; 0.3300 0.9863 0.7208; 0.5217 0.2413 0.7237; 0.3243 0.1781 0.9768; 0.4881 0.4213 0.9751; 0.3347 0.4849 0.2304; 0.4927 0.7707 0.2319; 0.3309 0.6807 0.4747; 0.5105 0.9180 0.4730; 0.3394 0.5060 0.7169; 0.5115 0.7628 0.7148; 0.3427 0.6622 0.9730; 0.4927 0.9127 0.9742; 0.6643 0.0014 0.2260; 0.8367 0.2267 0.2394; 0.6670 0.1614 0.4683; 0.8318 0.4100 0.4680; 0.6667 0.9947 0.7219; 0.8378 0.2169 0.7093; 0.6862 0.1663 0.9806; 0.8542 0.3964 0.9815; 0.6583 0.4991 0.2317; 0.8226 0.7753 0.2377; 0.6652 0.6710 0.4743; 0.8317 0.9233 0.4758; 0.6652 0.5245 0.7159; 0.8312 0.7603 0.7085; 0.6658 0.6998 0.9711; 0.8511 0.9148 0.9719"}}, "run_times": ["one route's r²SCAN+rVV10 relaxations and elastic bands in our DFT code, with starts and steps from PET-MAD (96 atoms): 792 s on 8 vCPUs (AMD EPYC).", "a search for paths with PET-MAD, and its r²SCAN+rVV10 saddles in our DFT code, 2 runs (96 atoms): 3,248 to 8,004 s each on 16 vCPUs (Intel Xeon).", "r²SCAN+rVV10 single points in our DFT code, with a search for lower electronic states and Bader charges (96 atoms): 844 s on 8 vCPUs (Intel Xeon).", "the phases, bands and saddle relaxed again in r²SCAN, in our DFT code, with steps from PET-MAD (96 atoms): 441 s on 8 vCPUs (AMD EPYC).", "r²SCAN single points in our DFT code, with a search for lower electronic states (96 atoms): 143 s on 8 vCPUs (AMD EPYC).", "the phases, bands and saddle relaxed again in PBEsol, in our DFT code, with steps from PET-MAD (96 atoms): 309 s on 8 vCPUs (AMD EPYC).", "PBEsol single points in our DFT code, with a search for lower electronic states (96 atoms): 40 s on 8 vCPUs (AMD EPYC).", "the phases, bands and saddle relaxed again in LDA, in our DFT code, with steps from PET-MAD (96 atoms): 620 s on 8 vCPUs (Intel Xeon).", "LDA single points in our DFT code, with a search for lower electronic states (96 atoms): 209 s on 8 vCPUs (Intel Xeon).", "HSE06 single points in our DFT code, with a search for lower electronic states (96 atoms): 26 s on one H100.", "r²SCAN+rVV10 single points in our DFT code, with a search for lower electronic states and Berry phases (96 atoms): 905 s on 8 vCPUs (Intel Xeon).", "r²SCAN single points in our DFT code, with a search for lower electronic states and Berry phases (96 atoms): 388 s on 8 vCPUs (AMD EPYC).", "PBEsol single points in our DFT code, with a search for lower electronic states and Berry phases (96 atoms): 98 s on 8 vCPUs (AMD EPYC).", "LDA single points in our DFT code, with a search for lower electronic states and Berry phases (96 atoms): 95 s on 8 vCPUs (AMD EPYC)."]}